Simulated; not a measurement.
{"formula": "Ag2Sn3Se6", "space_group": "C2/m", "property": "Bader charges", "method": {"name": "r²SCAN, with Bader's analysis of the density", "program": "our DFT code", "known_error": "In our tests on over 100 crystals, our DFT code's and VASP's mean charges of an element differed by 0.01 e in the median, and by about 0.3 e at most, in perchlorates, where our DFT code's match a calculation with all the electrons."}, "notes": ["A Bader charge is not an oxidation state: in a salt it's usually smaller, and in an alloy it also counts how the atoms share the space.", "Our own script averages the atoms' charges, and gives any maximum of the density on a bond between two like atoms of a non-metal or metalloid to those atoms.", "Electrons between the atoms, as in an electride, count as an atom's unless the density has a maximum there.", "The values leave out spin–orbit coupling."], "structure": {"cell": {"a": 6.864, "b": 11.894, "c": 6.969, "beta": 109.4}, "sites": [["Ag", "4g", 0, 0.1657, 0], ["Sn", "2c", 0, 0, 0.5], ["Sn", "4h", 0, 0.3328, 0.5], ["Se", "4i", 0.246, 0, 0.2483], ["Se", "8j", 0.2476, 0.1688, 0.7469]], "relaxed_in": "r²SCAN", "starting_structure": "a calculated one from the Alexandria database"}, "values": {"mean_charges_e": {"Ag": 0.39, "Sn": 1.16, "Se": -0.71}, "mean_basin_volumes_Å3": {"Ag": 19.2, "Sn": 19.0, "Se": 28.8}}, "ground_state": {"method": "r²SCAN", "program": "our DFT code", "energy_above_hull_meV_per_atom": 6, "magnetic_order": "none"}, "run_times": {"this_property": ["Our DFT code, r²SCAN single point with Bader charges (11 atoms, 7×7×7 k-mesh): 16 s on 16 vCPUs (AMD EPYC)."]}}